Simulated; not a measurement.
{"formula": "CrNbN", "space_group": "P4/nmm", "property": "phonon-limited electrical resistivity", "method": {"name": "An attempt at harmonic phonons and their coupling to the electrons by linear response in r²SCAN, without spin–orbit coupling, and then at the Boltzmann equation, whose result our own script scales to the converged plasma energy", "program": "dft", "known_error": "In our tests it gave 0.35 to 1.6 times the measured resistivities of 37 compounds, and typically 0.85 times."}, "notes": ["The remaining notes are on the crystal's structure and ground state.", "r²SCAN can give a metal moments that are too large, or that the real one lacks, and can choose the wrong order.", "r²SCAN puts the magnetic metals Cr, Fe and Co too low in energy beside many of their compounds, so this crystal's energy above the hull may be too high."], "caution": "Some of these results are doubtful; see the notes after them.", "structure": {"origin_choice": 2, "cell": {"a": 3.027, "c": 7.405}, "sites": [["Cr", "2c", 0.25, 0.25, 0.0895], ["Nb", "2c", 0.25, 0.25, 0.6745], ["N", "2c", 0.25, 0.25, 0.3636]], "relaxed_in": "r²SCAN", "starting_structure": "a measured one from the Crystallography Open Database"}, "values": {"resistivity_300K_microohm_cm": null}, "ground_state": {"method": "r²SCAN", "program": "dft", "energy_above_hull_meV_per_atom": 70, "magnetic_order": "antiferromagnetic"}, "notes_on_the_results": {"notes": ["No value is given. The ground state has moments, which a run in PBEsol didn't keep, and this calculation is of the crystal without them.", "The run's numbers follow all the same. They may be far off.", "The DFT code relaxed the crystal again in r²SCAN, where its volume is 1.8% smaller. Linear response gave its harmonic phonons and their coupling to the electrons, on a mesh that stands for a supercell 11 Å wide. The electrons' smearing of 0.4 eV, with which the phonons were calculated, can hide a weak charge-density wave. For the sums over the Fermi surface, the phonons and their coupling were interpolated onto a much denser mesh.", "By the Boltzmann equation, phonons give a perfect crystal 15.2 μΩ cm at 300 K, as the inverse of its mean conductivity. It is 10.9 in the plane of a and b, and 71.0 along c.", "Carriers, in r²SCAN: a plasma energy of 5.79 eV, 0.38 states per eV per atom at the Fermi level, and a root mean square speed of 0.61 × 10⁶ m/s. The plasma energy is a root mean square over directions. It is 6.91 in the plane of a and b, and 2.25 along c.", "Scattering: λ = 0.41, and λ_tr = 0.62 with each collision counted by how much it turns the current. Half of λ_tr comes from phonons under 28.0 meV. The lifetime, by Drude's formula, is 9.60 fs.", "In μΩ cm, the resistivity is 1207 λ_tr over the square of the plasma energy in eV, times 0.87 for how fully 300 K excites the phonons, and times 0.79 for the rest: the current favours the states that scatter least, and the bands change within kT of the Fermi level. With only the temperature and the phonons' excitation changed, as in Ziman's formula, it rises by 0.418% per K at 300 K, and falls to 1.27 μΩ cm at 77 K, where that formula errs high. Half of the resistivity at 77 K comes from phonons under 22.7 meV.", "The mean free path, weighted by the current, is 7.26 nm. A square wire 8 nm wide along a, the best of three directions at right angles, would have 20.1 μΩ cm, if its walls scatter every electron diffusely. Wires in other directions may differ: in our two tests on cubic metals, they gave up to 7% more in NiAl, and about twice as much in ReO₃.", "By Drude's formula, the resistivity is scaled from the plasma energy on the Fermi surface's mesh to the converged one. The mean free path isn't scaled, and its change with the mesh isn't given. With an eighth of the points on the mesh for the Fermi surface, the resistivity comes out 1% lower, and the wire's differs by 1%. The full mesh's density of states is within 3% of the converged one. The phonons' own mesh wasn't refined. At q = (0, 0, 0.5), q = (0.5, 0, 0.5) and q = (0.5, 0.5, 0.5) in the reciprocal axes of the cell that is given, where a distortion would double the primitive cell, the phonons are merely interpolated, so an instability there could be missed."]}, "run_times": {"this_property": ["r²SCAN single point, 2 runs (6 atoms): 7 s (128 k-points) and 14 s (1,280 k-points) on 4 vCPUs (Intel Xeon).", "r²SCAN relaxation (6 atoms, 576 k-points, 6 steps): 15 s on 4 vCPUs (Intel Xeon).", "r²SCAN DFPT electron–phonon coupling with its ground state, Boltzmann resistivity and Eliashberg equations (6 atoms, 432 k-points, 16-point q-mesh, 8,192-point fine k- and q-mesh): 12 min on 16 vCPUs (AMD EPYC).", "Together these used 3.2 vCPU-hours."]}}